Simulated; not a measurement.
{"formula": "Ba2TmCu4O8", "space_group": "Cmmm", "property": "band gap", "method": {"name": "HSE06, without phonons or spin–orbit coupling", "program": "our DFT code", "known_error": "In our tests HSE06 left no gap in two magnets that are measured to have one of about 1 eV or more."}, "notes": ["The calculation keeps the crystal's symmetry, so it could miss a gap that needs orbitals or charges to order, or atoms to pair.", "The remaining notes are on the crystal's structure and ground state.", "Tm is calculated as trivalent, with its 4f electrons held in the core, so their moment and levels are left out. Its PAW file is pslibrary's, regenerated with an added f projector that was set by agreement with VASP.", "Without a U, r²SCAN can turn an insulating oxide or halide with moments into a metal.", "r²SCAN can give a metal moments that are too large, or that the real one lacks, and can choose the wrong order."], "caution": "Some of these results are doubtful; see the notes after them.", "structure": {"cell": {"a": 3.842, "b": 27.056, "c": 3.832}, "sites": [["Ba", "4i", 0, 0.1346, 0], ["Tm", "2a", 0, 0, 0], ["Cu", "4j", 0, 0.2873, 0.5], ["Cu", "4j", 0, 0.4404, 0.5], ["O", "4i", 0, 0.4488, 0], ["O", "4j", 0, 0.0511, 0.5], ["O", "4j", 0, 0.2181, 0.5], ["O", "4j", 0, 0.3546, 0.5]], "relaxed_in": "r²SCAN", "starting_structure": "a calculated one from the Materials Project"}, "values": {"band_gap_eV": 0.0, "sizes_of_the_largest_moments_within_atomic_spheres_μB": {"Cu": 0.68}}, "ground_state": {"method": "r²SCAN", "program": "our DFT code", "energy_above_hull_meV_per_atom": 0, "band_gap_eV": 0.0, "magnetic_order_without_4f_moments": "antiferromagnetic"}, "notes_on_the_results": {"notes": ["The bands touch, cross or nearly do, so any gap is under 0.05 eV.", "The band edges aren't followed once the gap has closed, so how far the bands overlap or have crossed is unknown.", "HSE06's run for the gap ends with other moments than the ground state's: the net moment per formula unit goes from 0.00 to 1.01 μB and the moment on one Cu goes from 0.02 to 0.50 μB."]}, "run_times": {"this_property": ["Our DFT code, HSE06 single point with band energies, 2 runs (30 atoms, 48 k-points, bands at 2 k-points, spin-polarised): 43 to 46 min each on 32 vCPUs (AMD EPYC).", "Our DFT code, PBEsol+U single point, 2 runs (30 atoms, 9 k-points, spin-polarised): 43 to 60 s each on 4 vCPUs (Intel Xeon).", "Our DFT code, PBEsol+U single point (30 atoms, 9 k-points, spin-polarised): 92 s on 16 vCPUs (AMD EPYC).", "Our DFT code, PBEsol+U search for the lowest filling of the orbitals (30 atoms, 9 k-points, spin-polarised, light settings): 38 s on 4 vCPUs (Intel Xeon).", "Together these used 48 vCPU-hours."]}}